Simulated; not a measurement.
{"formula": "InVO4", "space_group": "P2/c", "property": "electronic permittivity and Born charges", "method": {"name": "HSE06 perturbation theory, with the ions held, on the structure from r²SCAN", "program": "dft", "known_error": "In our tests of HSE06 on 19 crystals without moments, the electronic permittivity was typically 2% from the measured one, and at worst 35% too low."}, "notes": ["The indices and the reflectance, at normal incidence, hold well below the gap and above the vibrations, and the polarisability is by Clausius and Mossotti's relation. A single permittivity is a mean over directions, and the single index and the reflectance follow from the mean electronic permittivity. The principal indices are listed lowest first, and the birefringence is their spread.", "Tensors have x along a and y in the plane of a and b, and a Born tensor is that of the atom at its site's listed position, with a row for each direction of the field. An element's sites are numbered in the structure's order.", "The structure's stability wasn't tested in HSE06.", "The remaining notes are on the crystal's structure and ground state.", "A real form can lie above another if it is made at high pressure or temperature. DFT can also misrank two forms, as r²SCAN puts rutile above anatase, and hcp Co above bcc.", "The gap in r²SCAN is typically 20 to 30% too narrow, by our tests."], "values": {"electronic_permittivity": 5.47, "refractive_index": 2.34, "principal_refractive_indices": [2.246, 2.362, 2.409], "birefringence": 0.163, "reflectance_below_the_gap": 0.161, "electronic_polarisability_Å3_per_formula_unit": 9.41, "electronic_permittivity_tensor": [[5.58, 0, 0], [0, 5.04, 0], [0, 0, 5.8]], "born_charges_e": [{"site": "In", "mean": 4.22, "tensor": [[4.98, 0, 0.14], [0, 3.8, 0], [-0.02, 0, 3.88]]}, {"site": "V", "mean": 5.84, "tensor": [[5.47, 0, 0.08], [0, 5.3, 0], [0.23, 0, 6.76]]}, {"site": "O1", "mean": -2.53, "tensor": [[-2.88, -1.44, -1.04], [-1.59, -2.65, -0.73], [-1.18, -0.64, -2.06]]}, {"site": "O2", "mean": -2.5, "tensor": [[-2.34, -0.27, 0.93], [-0.2, -1.9, -0.63], [1.08, -0.77, -3.26]]}]}, "structure": {"cell": {"a": 4.737, "b": 5.631, "c": 4.942, "beta": 92.14}, "sites": [["In", "2e", 0, 0.2005, 0.25], ["V", "2f", 0.5, 0.681, 0.25], ["O", "4g", 0.2515, 0.1235, 0.6111], ["O", "4g", 0.2897, 0.4033, 0.0441]], "relaxed_in": "r²SCAN", "starting_structure": "a calculated one from the Materials Project"}, "ground_state": {"method": "r²SCAN", "program": "dft", "energy_above_hull_meV_per_atom": 57, "magnetic_order": "none"}, "notes_on_the_results": {"notes": ["The remaining notes are on the crystal's structure and ground state.", "The crystal lies 57 meV per atom above another structure of this formula, a measured one (COD 2106117) in space group Cmcm."]}, "run_times": {"this_property": ["HSE06 single point (12 atoms, 36 k-points): 17 s on 16 vCPUs (AMD EPYC).", "HSE06 DFPT permittivity and Born charges with their ground state (12 atoms, 36 k-points): 4.7 min on 16 vCPUs (AMD EPYC).", "Together these used 79 vCPU-minutes."]}}